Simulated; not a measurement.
{"formula": "Y5In2Bi", "space_group": "I4/mcm", "property": "magnetic ordering temperature, exchange couplings and magnons", "method": {"name": "r²SCAN linear response, with a classical Monte Carlo", "program": "The DFT code and UppASD 6.0.2"}, "notes": ["These values belong to the calculated collinear order, which may well not be the real one, and another order would have others.", "The spins are turned slightly, with all the electrons free to relax, and the energy is mapped on E = −Σ J e·e over pairs of unit vectors, so a positive J favours parallel spins.", "The Curie–Weiss temperature is much rougher than an ordering temperature, and can have the wrong sign where couplings compete.", "A coupling's neighbours are the number of such pairs that an atom of its first site has, on average.", "An element's sites are numbered as they come in the structure.", "The values leave out spin–orbit coupling."], "caution": "Some of these results are doubtful; see the notes after them.", "values": {"curie_temperature_K": 154, "mean_field_temperature_K": 198, "curie_weiss_temperature_K": 198, "model_keeps_the_order": true, "magnon_bandwidth_meV": 406, "spin_wave_stiffness_meV_Å2": 1040, "exchange_stiffness_pJ_per_m": 3.8, "mean_spins_with_what_they_induce_μB": {"Y1": 0.41, "Y2": 0.42}, "chief_couplings": [{"pair": "Y2–Y2", "distance_Å": 3.52, "neighbours": 1, "J_meV": 16.7}, {"pair": "Y2–Y2", "distance_Å": 3.68, "neighbours": 1, "J_meV": -2.1}, {"pair": "Y2–Y2", "distance_Å": 3.84, "neighbours": 2, "J_meV": 2.3}, {"pair": "Y2–Y2", "distance_Å": 4.16, "neighbours": 1, "J_meV": -1.3}, {"pair": "Y2–Y2", "distance_Å": 4.35, "neighbours": 4, "J_meV": 1.7}, {"pair": "Y2–Y2", "distance_Å": 5.56, "neighbours": 1, "J_meV": 3.1}, {"pair": "Y2–Y2", "distance_Å": 6.25, "neighbours": 2, "J_meV": 2.9}, {"pair": "Y1–Y2", "distance_Å": 3.71, "neighbours": 8, "J_meV": 5.1}]}, "structure": {"cell": {"a": 8.18, "c": 13.963}, "sites": [["Y", "4c", 0, 0, 0], ["Y", "16l", 0.1591, 0.6591, 0.149], ["In", "8h", 0.3651, 0.8651, 0], ["Bi", "4a", 0, 0, 0.25]], "relaxed_in": "r²SCAN", "starting_structure": "a calculated one from the Alexandria database"}, "ground_state": {"method": "r²SCAN", "program": "dft", "energy_above_hull_meV_per_atom": 38, "magnetic_order": "ferromagnetic"}, "notes_on_the_results": {"notes": ["No d or f shell in it has a moment of over 0.25 μB, so the model takes the atoms with the largest moments for its spins. Such moments needn't act as rigid spins, so its temperatures may be far off.", "In this calculation it is a metal.", "All of one atom's couplings add up to: Y1 +53.8, Y2 +50.5 meV. The model fades them out between 12 and 24 Å, and each sum is of the faded ones, though the chief couplings are given whole.", "In the model this order is stable against every small turn, so no spiral, canting or other order lies lower.", "Moments this small change their size as they turn, which the model leaves out, so the temperatures may be wrong by a factor of two or more.", "The magnons are from linear spin-wave theory without anisotropy. The higher magnons would be broadened by the electrons' spin flips. The model holds these small moments at a fixed size, so its magnons may be far off.", "The response is on a k-mesh of 216 points, with a smearing of 0.1 eV.", "A metal's distant couplings converge slowly. In our test on 142 metals of up to 16 atoms, by the force theorem, a k-mesh 1.5 times as fine, with the couplings faded out by 36 Å, changed the mean-field temperature by a median 1%. It changed those stiffnesses and magnon speeds that we would give as values by a median 3%, and one in ten by over 14%, and it reversed the order's stability against small turns in 9 of the metals.", "The remaining notes are on the crystal's structure and ground state.", "DFT often gives a metal weak moments that the real one lacks, so this one's may not be real."]}, "run_times": {"this_property": ["r²SCAN single point (16 atoms, 32 k-points, spin-polarised, light settings): 33 s on 4 vCPUs (Intel Xeon).", "r²SCAN single point with exchange couplings (16 atoms, 6×6×6 k-mesh, spin-polarised): 19 min on 60 vCPUs (Intel Xeon).", "UppASD, classical Heisenberg Monte Carlo temperature scan with the model's ground state and spin waves (10 spins and 6,182 couplings per cell, supercells of some thousands of spins): 5.3 min on 4 vCPUs (AMD EPYC).", "Together these used 20 vCPU-hours."]}}